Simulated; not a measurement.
{"formula": "GdPdAl", "space_group": "P-62m", "property": "optical response and colour of a metal", "method": {"name": "r²SCAN", "program": "dft", "known_error": "In our tests on 21 metals, its reflectance near 633 nm missed the measured one by 4 percentage points in the median, but by 19 to 28 in copper, TiN and AuAl₂, and in an earlier test by 38 in VN."}, "notes": ["The spectrum is that of independent particles, without local fields or spin–orbit coupling. The free electrons' damping isn't calculated, but taken as 0.1 eV. The transitions between bands are smeared by 0.1 eV, and their lifetimes, which would smooth peaks and dips, are left out.", "A reflectance is a flat surface's at normal incidence, and the colour is that of its mirror reflection in daylight. They and ε are means over polarisations. The film is free-standing and has that mean ε, and the sunlight is AM1.5G. The sphere is far smaller than the wavelength, and a value for a range is a mean over photon energy.", "These are the figures of the magnetic order that is given, and can change much with that order. The plasma energy and colour can be far off if the moments are false. r²SCAN misplaces the f levels of Gd, so the transitions from or to them are unreliable.", "The lowest plasmon is taken as the first energy at which ε₁ rises through zero with an ε₂ under 2, or under 5 if that zero is sharp. The strongest peak of energy loss can lie far higher. Over 8 eV ε₁ often grazes zero, so the plasmon can be many eV wide, and another zero could have counted. Its energy hasn't been tested against measurement.", "The remaining notes are on the crystal's structure and ground state.", "A real form can lie above another if it is made at high pressure or temperature. DFT can also misrank two forms, as r²SCAN puts rutile above anatase, and hcp Co above bcc.", "r²SCAN can choose the wrong magnetic order in a metal."], "caution": "The crystal's structure or ground state is in some doubt; see the notes after the results.", "structure": {"cell": {"a": 7.095, "c": 4.165}, "sites": [["Gd", "3f", 0.4177, 0, 0], ["Pd", "1a", 0, 0, 0], ["Pd", "2d", "1/3", "2/3", 0.5], ["Al", "3g", 0.768, 0, 0.5]], "relaxed_in": "r²SCAN", "starting_structure": "a calculated one from the Materials Project"}, "values": {"unscreened_plasma_energy_of_free_electrons_eV": 3.53, "least_unscreened_plasma_energy_over_polarisations_eV": 2.88, "polarisation_of_plasmon_and_onset": "along c", "lowest_plasmon_eV": 13.93, "interband_onset_eV": null, "reflectance_percent": {"450 nm": 46, "550 nm": 50, "633 nm": 53, "650 nm": 54}, "permittivity_at_633_nm": {"ε1": -2.5, "ε2": 16}, "interband_ε2": {"0.5 eV": 74, "0.75 eV": 54, "1 eV": 33, "1.25 eV": 23, "1.5 eV": 19, "2 eV": 15, "3 eV": 10, "5 eV": 7.8}, "plasmonic_quality_−ε1/ε2_at_633_nm": 0.16, "colour_CIELAB": {"L*": 76, "a*": 0, "b*": 4, "C*": 4}, "sunlight_absorbed_by_an_opaque_piece_percent": 42, "daylight_through_a_10_nm_film_percent": 30, "width_of_hyperbolic_range_eV": 0.0, "absorption_of_a_small_sphere_in_water_um2_per_um3": {"400 to 700 nm": 19, "700 to 1350 nm": 6.4}, "mean_interband_ε2_from_800_to_2500_nm": 37}, "ground_state": {"method": "r²SCAN", "program": "dft", "energy_above_hull_meV_per_atom": 11, "magnetic_order": "ferromagnetic", "kind_of_order_is_decided_in_this_method": false}, "notes_on_the_results": {"notes": ["The free electrons' plasma energy is 3.53 eV (2.9 across c and 4.6 along c). The plasmon is given for light polarised along c, where the crystal conducts best. That polarisation's ε₁ first rises through zero at 1.46 eV, but with an ε₂ of 12 that is too damped to count as a plasmon. The lowest zero that is sharp, or has little loss, is the plasmon at 13.93 eV.", "For light polarised along c, the ε₂ of the transitions between bands is already over 1 at 0.3 eV, the lowest energy that is looked at, so no onset is given. A clear window, in which it stays under 1 just above the plasmon, is looked for only where the plasmon lies under 5 eV.", "At 633 nm, by axis, ε is −4.0 + 16i across c and 0.55 + 16i along c. Depending on the polarisation, it reflects 55% across c and 49% along c, a contrast of 6 points.", "The absorption of a small sphere of it in water has no strong, clear peak between 0.5 and 5 eV, but rises to 60 μm² per μm³ by 5 eV. The sphere's plasmon needs ε₁ near −3.5 and a small ε₂.", "From 1.46 eV to 2.30 eV, ε₁ is negative for one polarisation and positive for another, and that is the widest of several such stretches. But to count as hyperbolic it has to be larger in size than ε₂ in both, and no such range is 0.05 eV wide. Within that stretch it comes nearest at 1.56 eV, where ε is −6.0 + 22i across c and 3.8 + 15i along c.", "The remaining notes are on the crystal's structure and ground state.", "The crystal lies 11 meV per atom above another structure of this formula, one built by analogy with a form of TbPdAl, in space group Pnma.", "The magnetic order is undecided, since the lowest states are too close to rank with confidence."]}, "run_times": {"this_property": ["r²SCAN single point with independent-particle optics (9 atoms, 576 k-points, 104 empty bands, spin-polarised): 34 min on 4 vCPUs (AMD EPYC)."]}}